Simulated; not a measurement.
{"property": "capture of carriers at a defect's level", "host": "orthorhombic Si₂N₂O", "formula": "Si2N2O", "space_group": "Cmc2_1", "defect": "a vacancy of O", "symbol": "v_O", "level": "(+1/0)", "series": ["Capture at the levels of v_O in orthorhombic Si₂N₂O", "Capture at the (+1/0) level of v_O in orthorhombic Si₂N₂O, alone and with a neighbouring defect", "Capture at the (+1/0) level of defects on a site of O in orthorhombic Si₂N₂O", "Capture at the (+1/0) level of a vacancy on an anion's site, in several hosts"], "method": "Every value is calculated by DFT, and not measured, in our plane-wave PAW DFT code. Each is under its method's name: the screened hybrid HSE06; DD-r²SCAN, which is r²SCAN with a share of 1/ε∞ = 0.311 of unscreened exact exchange; the middle-range hybrid HISS; or plain r²SCAN, whose gap is too narrow. The cell has 160 sites, on r²SCAN's lattice, with one mean-value k-point and smooth cutoffs centred on 510 eV (HSE06 and HISS) and 540 eV (DD-r²SCAN and r²SCAN). Each charge's start came from a search of many sites, shapes and spins in r²SCAN and HSE06, on an earlier build. HSE06 relaxed those starts. To find two states that a downhill path joins, one charge's structure is then given the other charge and relaxed. Each method relaxed both states at those spins, and followed each along the line through the minima, with closed shells kept unpolarised. Lower electronic states were searched for at both minima's structures, and not at the other points. The points take a looser SCF tolerance than the default, which moved a test's energy by under 0.2 meV. Where the carrier leaves its orbital on the defect, the difference of the two curves is extended as a straight line. Levels have Kumagai and Oba's correction (Phys. Rev. B 89, 195205), and count from that method's own band edges. The ions beyond the cell are added, as a second vibration that a point charge displaces, to the relaxation energies, Huang–Rhys factors, light, barriers and cross-sections. Cross-sections follow Alkauskas, Yan and Van de Walle (Phys. Rev. B 90, 075202), on each method's anharmonic curves. All take HSE06's electron–phonon coupling with the bands within 26 meV of the edge, uncorrected for the cell's charge, and a point charge's Sommerfeld factor at HSE06's harmonic mean mass. That analysis is by our own code. There is no spin–orbit coupling, dispersion term, vibrational entropy or narrowing of the gap by vibrations.", "lab_check": {"result": "This kind missed most of the marks that were set before it was compared with measurements. Only its levels passed. The figures are HSE06's, mostly for Si, Ge and GaN, and no gate oxide or silicon nitride was checked.", "levels": "Passed in HSE06 and DD-r²SCAN, and missed in the other two. 55 of 57 were found, and missed by 0.13 eV on average (10% of the gap), and by up to 0.67. DD-r²SCAN's missed by 0.13, HISS's by 0.18 and r²SCAN's by 0.28. Differences within a host missed by 0.14 eV, which is 90% of their mean size, though those over 0.2 eV had the right sign in 93% of pairs. The only three in oxides (Ga₂O₃ and ZnO) were all about 0.4 eV too shallow (34 to 71% of their depth). HSE06's gaps of GaN and AlN are 8% too narrow, and the other hybrids' 5 to 16% too wide. Oxides' gaps may be further off.", "relaxation_energies": "Missed. 20 were too large by 0.17 eV on average (53% of the measured mean), as an offset and not a factor, and the other hybrids' were larger still. In GaN about 0.07 eV of that comes from how the measured ones are defined. Changes within a host were good to 28%, and those over 0.1 eV had the right sign in 96% of pairs. Ten phonon energies were 37% too low, largely as they leave out the ions beyond the cell.", "light": "Missed. All 16 energies were too low, by 0.45 eV on average (17%; DD-r²SCAN's missed by 12% and HISS's by 11%) and by up to 1.3 in ZnO, though changes over 0.2 eV within a host all had the right sign. Ten widths in GaN were within 11% on average, but their order was unreliable.", "cross_sections": "Missed badly. 30 of 44 got a value. The 16 that release under three times their relaxation energy were off by a median factor of 10, and by up to 10⁵. The other 14 were off by a median factor of about 6,000, and by up to 10¹⁰ or more, nearly all too low, as were all 7 at attractive centres.", "barriers": "Missed. The cross-sections' own had a value for only 11, which missed by 0.02 eV on average, or as much as their size. Of the 16 classical barriers on the curves, 8 were under 0.1 eV, and the rest were 0.12 to 2.3 eV. So a high barrier or a small cross-section here doesn't show that the real capture is slow."}, "known_error": "A random sample, of 69 levels of 25 defects, was repeated in HSE06 in a cell about twice as large, at one k-point. In gaps over 2 eV the levels moved by 0.3% of the gap on average, the relaxation energies by 1.5% of their mean and the barriers by 5% of theirs. In narrower gaps those were 1.3%, 7% and 27%, the last mostly in a few cases. Cross-sections typically moved under twofold, but at worst by over 10⁵ (in Ge). By the later, fuller set of those repeats, about one in nine distances between the minima, and one in seven Huang–Rhys factors, moved by 10% or more. Searching 26 crossings in all coordinates changed their barriers by about 20% of their mean, and lowered 5 by over 0.1 eV. In a small cell, VASP's HSE06 repeated 172 sums of the two relaxation energies to 0.3% of their mean in the wider gaps, and to 0.5% in the narrower. In one more it ended in another electronic state, and was 55% higher. A barrier that rests on an extended curve is rough. Searching 61 defects again, with three times the random moves, found a lower state at 7 of their 183 stable charges (4%).", "definitions": "Q is the mass-weighted distance along the straight line from the higher charge's minimum (x = 0) to the lower's (x = 1). A charge's relaxation energy is its energy at the other's structure above its own minimum. Its phonon energy is from the cell's curvature along Q about that minimum, and its Huang–Rhys factor counts the phonons in its relaxation. A barrier on the curves is the least classical energy at which the two states meet, with the carrier at its band's edge. Tunnelling or a crossing off the line can make a real activation energy far lower, and a repulsive centre's field adds to it. Marcus's is (released − λ)²/4λ, for the mean relaxation energy λ, where the two are within twofold. A capture is inverted if it releases more than the final charge's relaxation energy. Light's energies are vertical ones, between the level and that band's edge. They're given where they lie in the gap and both charges keep the carrier on the defect, and don't show that it glows. A width is at half height, for a Gaussian. It takes one vibration along the line for all those in the cell, and so is narrower than they would give wherever soft and stiff ones both take part. A cross-section is for direct capture by many phonons alone, into one final structure, and is the coefficient over √(3kT/m), with the density-of-states mass. It leaves out capture through excited or hydrogen-like states, other vibrations, Auger capture and light, so a real one can be far larger. The carrier is taken to be in its band, though many oxides trap holes by themselves. A host's atom between the sites, with an empty site beside it, has sometimes just swung aside by about 1 Å, with its bonds whole. A small v is a vacancy.", "band_gap_eV": {"HSE06": 6.6, "DD-r²SCAN": 8.05, "HISS": 7.43, "r²SCAN": 5.63}, "level_above_valence_band_eV": {"HSE06": 0.98, "DD-r²SCAN": 1.99, "HISS": 1.54, "r²SCAN": 0.44}, "distance_between_the_minima_u½Å": {"HSE06": 2.88, "DD-r²SCAN": 3.05, "HISS": 3.06, "r²SCAN": 2.82}, "longest_move_of_an_atom_Å": {"HSE06": 0.33, "DD-r²SCAN": 0.35, "HISS": 0.35, "r²SCAN": 0.32}, "part_of_each_relaxation_energy_from_ions_beyond_the_cell_eV": 0.24, "states": [{"charge": 1, "net_spin_μB": 1, "structure_in_HSE06": "A 2-fold site of O is empty.", "relaxation_is_a_rough_one_from_an_extended_curve_in": "r²SCAN", "relaxation_energy_eV": {"HSE06": 1.25, "DD-r²SCAN": 1.57, "HISS": 1.59, "r²SCAN": 1.05}, "phonon_energy_meV": {"HSE06": 33, "DD-r²SCAN": 34, "HISS": 34, "r²SCAN": 32}, "Huang_Rhys_factor": {"HSE06": 33.0, "DD-r²SCAN": 41.0, "HISS": 42.0, "r²SCAN": 27.0}}, {"charge": 0, "net_spin_μB": 0, "structure_in_HSE06": "A 2-fold site of O is empty. Of the host's other atoms, these have drawn together: Si–Si from 3.14 to 2.62 Å.", "relaxation_energy_eV": {"HSE06": 1.84, "DD-r²SCAN": 1.97, "HISS": 2.01, "r²SCAN": 1.75}, "phonon_energy_meV": {"HSE06": 47, "DD-r²SCAN": 46, "HISS": 47, "r²SCAN": 47}, "Huang_Rhys_factor": {"HSE06": 36.0, "DD-r²SCAN": 39.0, "HISS": 39.0, "r²SCAN": 34.0}}], "electron_capture": {"reaction": "v_O(+1) + e⁻ → v_O(0)", "centre": "attractive", "energy_released_eV": {"HSE06": 5.62, "DD-r²SCAN": 6.06, "HISS": 5.89, "r²SCAN": 5.19}, "barrier_rests_on_an_extended_curve_in": "HSE06 and DD-r²SCAN", "Marcus's_barrier_eV": {"HSE06": "over 2.5", "DD-r²SCAN": "over 2.5", "HISS": 2.32, "r²SCAN": "over 2.5"}, "emitted_light_eV": {"HSE06": 3.77, "DD-r²SCAN": 4.09, "HISS": 3.88, "r²SCAN": 3.44}, "its_width_at_0_K_eV": {"HSE06": 0.71, "DD-r²SCAN": 0.71, "HISS": 0.72, "r²SCAN": 0.7}, "absorbed_light_that_frees_the_carrier_eV": {"DD-r²SCAN": 7.63}, "doubts_on_the_cross_section": "In HSE06 the capture releases over three times its relaxation energy, where one vibration gives far too little, and other routes usually take over. An attractive centre often captures much faster through its hydrogen-like states.", "direct_multiphonon_cross_section_at_300_K_cm²": {"HSE06": "under 1e-24", "DD-r²SCAN": "under 1e-24", "HISS": "under 1e-24", "r²SCAN": "under 1e-24"}, "in_HSE06": {"coupling_eV_per_u½Å": 0.066, "coupling_taken_at": "v_O(0)", "Sommerfeld_factor_at_300_K": 18.0}}, "hole_capture": {"reaction": "v_O(0) + h⁺ → v_O(+1)", "centre": "neutral", "energy_released_eV": {"HSE06": 0.98, "DD-r²SCAN": 1.99, "HISS": 1.54, "r²SCAN": 0.44}, "barrier_rests_on_an_extended_curve_in": "DD-r²SCAN and r²SCAN", "barrier_on_the_curves_eV": {"HSE06": 0.03, "DD-r²SCAN": 0.05, "HISS": 0.0}, "Marcus's_barrier_eV": {"HSE06": 0.05, "DD-r²SCAN": 0.01, "HISS": 0.01, "r²SCAN": 0.17}, "emitted_light_eV": {"DD-r²SCAN": 0.42}, "absorbed_light_that_frees_the_carrier_eV": {"HSE06": 2.82, "DD-r²SCAN": 3.96, "HISS": 3.55, "r²SCAN": 2.19}, "direct_multiphonon_cross_section_at_300_K_cm²": {"HSE06": 7.8e-15, "DD-r²SCAN": 5.3e-15, "HISS": 1.5e-14, "r²SCAN": 1.9e-16}, "its_range_among_the_hybrids_in_decades": 0.5, "in_HSE06": {"coupling_eV_per_u½Å": 0.022, "coupling_taken_at": "v_O(+1)", "Sommerfeld_factor_at_300_K": 1.0, "coefficient_at_300_K_cm³_per_s": 5.9e-08, "cross_section_cm²": {"150 K": 1.1e-14, "450 K": 6.2e-15}, "its_activation_energy_near_300_K_eV": -0.01}}, "agreement_between_methods": {"the_level_lies": {"in the gap's lower half": "HSE06, DD-r²SCAN, HISS and r²SCAN"}, "the_lower_barrier_on_the_curves_is": {"the hole's": "HSE06, DD-r²SCAN, HISS and r²SCAN"}, "the_electron's_capture_is": {"inverted": "HSE06, DD-r²SCAN, HISS and r²SCAN"}, "the_hole's_capture_is": {"not inverted": "HSE06, HISS and r²SCAN", "inverted": "DD-r²SCAN"}, "range_of_λ_among_the_hybrids_as_percent_of_its_mean": 15}, "atoms_in_HSE06": {"orbital_that_takes_the_carrier": "By Löwdin's projections at x = 0.5 and one k-point, which can make like atoms differ, it has 24% on Si1 (mostly p), 24% on Si2 (mostly p), 7% on N6 (mostly p), 7% on N5 (mostly p), 7% on N1 (mostly p) and 7% on N2 (mostly p), and 1% on the half of the atoms that is furthest from the defect.", "bonds_and_near_distances_that_change_most_Å_from_+1_to_0": ["Si1–Si2 3.282 → 2.624", "Si2–N1 1.692 → 1.762", "Si1–N2 1.692 → 1.762", "Si2–N4 1.697 → 1.761", "Si1–N3 1.697 → 1.761", "Si2–N6 1.691 → 1.751", "Si1–N5 1.690 → 1.750"], "shortest_distances_between_a_vacancy's_neighbours_Å": ["Si–Si 3.28 → 2.62 (3.14 in the perfect crystal)"], "columns": "atom | place at x = 0, in Å from the defect's middle | move to x = 1, in Å | moments at x = 0 and 1, in μB | Bader charges likewise", "nearest_atoms": ["Si1 | -1.64 -0.37 -0.27 | 0.33 0.02 0.01 | 0.29 0.00 | 2.70 2.38", "Si2 | 1.64 -0.37 -0.27 | -0.33 0.03 0.01 | 0.29 0.00 | 2.70 2.38", "N1 | 2.38 0.93 0.52 | -0.11 -0.02 -0.01 | 0.05 0.00 | -2.37 -2.38", "N2 | -2.39 0.93 0.52 | 0.11 -0.02 -0.01 | 0.05 0.00 | -2.37 -2.38", "N3 | -1.92 -1.85 0.51 | 0.06 0.01 -0.01 | 0.05 0.00 | -2.38 -2.38", "N4 | 1.92 -1.85 0.51 | -0.06 0.02 -0.01 | 0.05 0.00 | -2.38 -2.38", "N5 | -1.92 -0.48 -1.93 | 0.07 0.01 0.01 | 0.05 0.00 | -2.37 -2.38", "N6 | 1.92 -0.48 -1.93 | -0.07 0.01 0.01 | 0.05 0.00 | -2.37 -2.38"]}, "curves_in_HSE06": {"columns": "x | Q in u½Å | the cell's energy in eV above its own minimum, of v_O(+1) | of v_O(0). Brackets mark a point that the curve leaves out, as one charge's electrons are changing their state there or before it, and a dash one that wasn't obtained.", "points": ["-1.68 | -4.83 | 2.582 | (7.874)", "-1.20 | -3.45 | 1.382 | 5.889", "-0.76 | -2.20 | 0.585 | 4.157", "-0.36 | -1.04 | 0.135 | 2.709", "0.00 | 0.00 | 0.000 | 1.602", "0.25 | 0.72 | 0.067 | 0.965", "0.50 | 1.44 | 0.269 | 0.462", "1.00 | 2.88 | 1.010 | 0.000", "1.27 | 3.66 | (1.388) | 0.179", "1.49 | 4.28 | – | 0.637", "1.69 | 4.88 | – | 1.445", "1.89 | 5.44 | – | 2.658"]}, "host_crystal": {"primitive_cell_Å": ["0.0000 0.0000 4.8559", "4.4423 2.7505 0.0000", "-4.4423 2.7505 0.0000"], "supercell_matrix": [[-2, 2, 1], [-2, -2, -1], [0, -2, 1]], "nearest_image_Å": 13.5, "means_over_directions_in_r²SCAN": {"optical_permittivity": 3.21, "static_permittivity": 5.98, "mean_longitudinal_optical_phonon_meV": 130}, "masses_of_one_band_and_valley_in_HSE06": {"electron": {"density_of_states": 0.46, "harmonic_mean": 0.46}, "hole": {"density_of_states": 2.3, "harmonic_mean": 2.3}}}, "notes_on_the_results": {"notes_with_values_in_HSE06_unless_they_name_another_method": ["v_O(+1) is never the lowest charge (a negative U), by at least 0.35 eV: +2 and 0 are equal at 1.33 eV from the valence band's edge."]}, "run_times": ["HSE06 relaxation and search for lower electronic states in our DFT code, 3 runs (159 atoms): 19 to 24 s each on one H200.", "HSE06 in our DFT code: both charges' relaxations, the points of both curves, and the searches for lower electronic states (159 atoms): 137 s on one H200.", "HSE06 relaxation of the perfect supercell, and band edges in the primitive cell, in our DFT code (160 atoms): 15 s on one H200.", "HSE06 electron–phonon couplings with the band edges in our DFT code (159 atoms): 110 s on one H200.", "DD-r²SCAN in our DFT code: both charges' relaxations, the points of both curves, and the searches for lower electronic states (159 atoms): 200 s on one H200.", "DD-r²SCAN relaxation of the perfect supercell, and band edges in the primitive cell, in our DFT code (160 atoms): 26 s on one H200.", "HISS in our DFT code: both charges' relaxations, the points of both curves, and the searches for lower electronic states (159 atoms): 188 s on one H200.", "HISS relaxation of the perfect supercell, and band edges in the primitive cell, in our DFT code (160 atoms): 36 s on one H200.", "r²SCAN in our DFT code: both charges' relaxations, the points of both curves, and the searches for lower electronic states (159 atoms): 409 s on 32 vCPUs (AMD EPYC).", "r²SCAN relaxation of the perfect supercell, and band edges in the primitive cell, in our DFT code (160 atoms): 18 s on 32 vCPUs (AMD EPYC)."]}